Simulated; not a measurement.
{"formula": "C6H10Br2HgN2S4", "space_group": "P-1", "property": "electric field gradients and quadrupole couplings", "method": {"name": "r²SCAN+rVV10", "program": "dft", "known_error": "These runs use's own PAW data, which differ from the ground state's."}, "notes": ["The gradients are for atoms at rest. Vzz is the tensor's principal value of largest size. A coupling is the size of eQVzz/h, for the isotope's tabulated quadrupole moment Q (Stone, IAEA, INDC(NDS)-0833, 2021). A site's number counts its element's sites in the structure's order.", "Spin–orbit coupling is left out, which can move the gradients at and beside Hg. In our tests it moved some heavy elements' by next to nothing, and Bi's in Bi₂Se₃ by over half.", "We haven't compared a gradient at Hg with measurement, so the known error doesn't cover it.", "Our tests had no ²H, and no ¹⁴N in a molecule. Where water or a CH₃, NH₃ or NH₄ group turns, a measured coupling is an average, and can be far smaller.", "The remaining notes are on the crystal's structure and ground state.", "In a crystal of molecules, the gap in r²SCAN+rVV10 was typically 35 to 45% narrower than by G₀W₀ in our tests."], "caution": "Some of these results are doubtful; see the notes after them.", "values": {"sites": {"N1": {"Vzz_1e21_V_per_m2": -6.2, "asymmetry": 0.45, "isotope": "14N", "quadrupole_coupling_size_MHz": 3.06, "highest_NQR_line_MHz": 2.64}, "N2": {"Vzz_1e21_V_per_m2": -6.13, "asymmetry": 0.4, "isotope": "14N", "quadrupole_coupling_size_MHz": 3.03, "highest_NQR_line_MHz": 2.58}, "H1": {"Vzz_1e21_V_per_m2": 2.49, "asymmetry": 0.06, "isotope": "2H", "quadrupole_coupling_size_MHz": 0.172, "highest_NQR_line_MHz": 0.131}, "H2": {"Vzz_1e21_V_per_m2": 2.69, "asymmetry": 0.02, "isotope": "2H", "quadrupole_coupling_size_MHz": 0.186, "highest_NQR_line_MHz": 0.14}, "H3": {"Vzz_1e21_V_per_m2": 2.61, "asymmetry": 0.03, "isotope": "2H", "quadrupole_coupling_size_MHz": 0.18, "highest_NQR_line_MHz": 0.137}, "H4": {"Vzz_1e21_V_per_m2": 2.52, "asymmetry": 0.06, "isotope": "2H", "quadrupole_coupling_size_MHz": 0.174, "highest_NQR_line_MHz": 0.134}, "H5": {"Vzz_1e21_V_per_m2": 2.56, "asymmetry": 0.05, "isotope": "2H", "quadrupole_coupling_size_MHz": 0.177, "highest_NQR_line_MHz": 0.135}, "H6": {"Vzz_1e21_V_per_m2": 2.81, "asymmetry": 0.18, "isotope": "2H", "quadrupole_coupling_size_MHz": 0.194, "highest_NQR_line_MHz": 0.154}, "H7": {"Vzz_1e21_V_per_m2": 2.64, "asymmetry": 0.02, "isotope": "2H", "quadrupole_coupling_size_MHz": 0.183, "highest_NQR_line_MHz": 0.138}, "H8": {"Vzz_1e21_V_per_m2": 2.58, "asymmetry": 0.04, "isotope": "2H", "quadrupole_coupling_size_MHz": 0.178, "highest_NQR_line_MHz": 0.135}, "H9": {"Vzz_1e21_V_per_m2": 2.91, "asymmetry": 0.18, "isotope": "2H", "quadrupole_coupling_size_MHz": 0.201, "highest_NQR_line_MHz": 0.16}, "H10": {"Vzz_1e21_V_per_m2": 2.62, "asymmetry": 0.04, "isotope": "2H", "quadrupole_coupling_size_MHz": 0.181, "highest_NQR_line_MHz": 0.137}, "Hg": {"Vzz_1e21_V_per_m2": -17.1, "asymmetry": 0.34, "Vzz_axis": "at 17° to its shortest bond (to S)", "isotope": "201Hg", "quadrupole_coupling_size_MHz": 160, "highest_NQR_line_MHz": 81.4}, "C1": {"Vzz_1e21_V_per_m2": 3.3, "asymmetry": 0.42}, "C2": {"Vzz_1e21_V_per_m2": 3.16, "asymmetry": 0.41}, "C3": {"Vzz_1e21_V_per_m2": 3.33, "asymmetry": 0.36}, "C4": {"Vzz_1e21_V_per_m2": 3.3, "asymmetry": 0.45}, "C5": {"Vzz_1e21_V_per_m2": 2.96, "asymmetry": 0.19}, "C6": {"Vzz_1e21_V_per_m2": 2.95, "asymmetry": 0.26}, "S1": {"Vzz_1e21_V_per_m2": -21.2, "asymmetry": 0.93, "isotope": "33S", "quadrupole_coupling_size_MHz": 35.5, "highest_NQR_line_MHz": 20.2}, "S2": {"Vzz_1e21_V_per_m2": -20.9, "asymmetry": 0.95, "isotope": "33S", "quadrupole_coupling_size_MHz": 35.0, "highest_NQR_line_MHz": 20.0}, "S3": {"Vzz_1e21_V_per_m2": 17.8, "asymmetry": 0.51, "isotope": "33S", "quadrupole_coupling_size_MHz": 29.8, "highest_NQR_line_MHz": 15.5}, "S4": {"Vzz_1e21_V_per_m2": 18.2, "asymmetry": 0.6, "isotope": "33S", "quadrupole_coupling_size_MHz": 30.5, "highest_NQR_line_MHz": 16.1}, "Br1": {"Vzz_1e21_V_per_m2": 25.4, "asymmetry": 0.3, "isotope": "79Br", "quadrupole_coupling_size_MHz": 190, "highest_NQR_line_MHz": 96.4}, "Br2": {"Vzz_1e21_V_per_m2": 24.5, "asymmetry": 0.27, "isotope": "79Br", "quadrupole_coupling_size_MHz": 183, "highest_NQR_line_MHz": 92.3}}}, "structure": {"cell": {"a": 7.503, "b": 8.88, "c": 10.918, "alpha": 82.99, "beta": 73.4, "gamma": 80.26}, "sites": [["N", "2i", 0.1212, 0.0762, 0.0793], ["N", "2i", 0.3171, 0.4287, 0.4904], ["H", "2i", 0.0757, 0.0953, 0.2754], ["H", "2i", 0.0603, 0.3663, 0.2529], ["H", "2i", 0.0693, 0.6114, 0.8634], ["H", "2i", 0.0432, 0.3828, 0.584], ["H", "2i", 0.1299, 0.8633, 0.78], ["H", "2i", 0.1182, 0.9619, 0.0739], ["H", "2i", 0.1285, 0.1131, 0.5935], ["H", "2i", 0.1945, 0.3688, 0.6848], ["H", "2i", 0.3145, 0.5441, 0.4926], ["H", "2i", 0.3532, 0.1226, 0.6161], ["Hg", "2i", 0.4109, 0.7185, 0.2337], ["C", "2i", 0.0186, 0.1498, 0.1965], ["C", "2i", 0.0444, 0.319, 0.1699], ["C", "2i", 0.1873, 0.3456, 0.5907], ["C", "2i", 0.2476, 0.1766, 0.5677], ["C", "2i", 0.252, 0.1477, 0.9976], ["C", "2i", 0.3999, 0.3598, 0.3839], ["S", "2i", 0.2601, 0.3266, 0.0398], ["S", "2i", 0.3557, 0.1725, 0.3955], ["S", "2i", 0.3978, 0.0688, 0.8641], ["S", "2i", 0.4623, 0.5659, 0.7538], ["Br", "2i", 0.1503, 0.7019, 0.1124], ["Br", "2i", 0.2244, 0.8088, 0.4687]], "relaxed_in": "r²SCAN+rVV10", "starting_structure": "a measured one from the Crystallography Open Database"}, "ground_state": {"method": "r²SCAN+rVV10", "program": "dft", "energy_above_hull_meV_per_atom": 176, "magnetic_order": "none"}, "notes_on_the_results": {"notes": ["Where the asymmetry is near 1, Vzz's sign and axis say little."]}, "run_times": {"this_property": ["r²SCAN+rVV10 single point with electric field gradients (50 atoms, 60 k-points): 75 s on 4 vCPUs (Intel Xeon)."]}}